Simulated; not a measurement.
{"formula": "RbPb2Br5", "space_group": "I4/mcm", "property": "a U for most anions' p and metals' d shells, and the gap", "method": {"name": "ACBN0, starting from the crystal as relaxed in r²SCAN+rVV10", "program": "Octopus 16.4; Quantum ESPRESSO 7.5", "run_in": "PBEsol+U by ACBN0", "as_run": ["Octopus calculated a U, less its J, for each shell below, from its own orbitals and occupations by ACBN0, self-consistently in PBEsol, without spin or spin–orbit coupling and with no atom moved."], "by_quantity": ["band gap: PBEsol with ACBN0's U's"], "in_general": "ACBN0 gives most anions' p shells and most metals' filled or filling d shells a U, from their Hartree–Fock energy, self-consistently in PBEsol without spin–orbit coupling. Its orbitals aren't orthogonalised, which can change gaps by 1 eV. A magnet starts from its ground state's order, and its orbitals' states aren't searched. On 67 crystals, four magnetic, our tests missed measured gaps by 0.5 eV on average, and by up to 2.4. Octopus calculates the U's and the bands, and Quantum ESPRESSO checks the gap with the same U's. Our own scripts read the gaps from them."}, "notes": ["Octopus calculated a U, less its J, for each shell below, from its own orbitals and occupations by ACBN0, self-consistently in PBEsol, without spin or spin–orbit coupling and with no atom moved.", "The band edges were sought on the k-mesh, and at the ground state's own edges and nearest valleys."], "values": {"band_gap_by_ACBN0_in_eV": 3.97, "mean_U_of_the_most_electronegative_anion's_p_shell_by_ACBN0_in_eV": 5.0}, "structure": {"cell": {"a": 8.394, "c": 14.41}, "sites": [["Rb", "4a", 0, 0, 0.25], ["Pb", "8h", 0.1633, 0.6633, 0], ["Br", "4c", 0, 0, 0], ["Br", "16l", 0.1549, 0.6549, 0.3629]], "relaxed_in": "r²SCAN+rVV10", "starting_structure": "a measured one from the Crystallography Open Database"}, "notes_on_the_results": {"notes": ["Hubbard U: Pb 5d 14.68, Br1 4p 5.10 and Br2 4p 4.93 eV. No other shell gets one. A state counts towards a U by its share on that shell, so the U is smaller, often by half, where the shell's band mixes with another.", "Band gap: those U's give 3.97 eV (Quantum ESPRESSO, which checks it, gives 3.97 eV). It is indirect, and the least direct one is 4.12 eV. In plain PBEsol, on the same structure, the gap is 2.89 eV."]}, "run_times": {"this_calculation": ["Octopus, PBEsol ACBN0 self-consistent DFT+U ground state with a second run without U (16 atoms, 2×2×2 k-mesh, 56×50×56 real-space grid): 64 min on 16 vCPUs (Intel Xeon)."]}}